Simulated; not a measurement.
{"formula": "RbNa3Tl2I6", "space_group": "C2/m", "property": "Bader charges", "method": {"name": "r²SCAN+rVV10, with Bader's analysis of the density", "program": "our DFT code", "known_error": "In our tests on over 100 crystals, our DFT code's and VASP's mean charges of an element differed by 0.01 e in the median, and by about 0.3 e at most, in perchlorates, where our DFT code's match a calculation with all the electrons."}, "notes": ["Sites are numbered by element in the order of the structure's list, and are given only where an element's atoms differ by 0.05 e or more.", "A Bader charge is not an oxidation state: in a salt it's usually smaller, and in an alloy it also counts how the atoms share the space.", "Our own script averages the atoms' charges, and gives any maximum of the density on a bond between two like atoms of a non-metal or metalloid to those atoms.", "The values leave out spin–orbit coupling.", "The remaining notes are on the crystal's structure and ground state.", "Without spin–orbit coupling, the gap in r²SCAN+rVV10 of a halide of Tl or Pb is typically about 10% too narrow.", "With spin–orbit coupling a gap in r²SCAN+rVV10 is usually too narrow, so it needn't be nearer the real one than the gap without."], "values": {"mean_charges_e": {"Rb": 0.81, "Na": 0.87, "Tl": 0.59, "I": -0.77}, "charges_of_unlike_sites_e": {"I1": -0.73, "I2": -0.77, "I3": -0.8}, "mean_basin_volumes_Å3": {"Rb": 29.0, "Na": 10.5, "Tl": 34.1, "I": 54.9}}, "structure": {"cell": {"a": 20.973, "b": 4.696, "c": 9.667, "beta": 105.71}, "sites": [["Rb", "2a", 0, 0, 0], ["Na", "2c", 0, 0, 0.5], ["Na", "4i", 0.3334, 0, 0.1675], ["Tl", "4i", 0.3323, 0, 0.6648], ["I", "4i", 0.1616, 0, 0.5973], ["I", "4i", 0.1754, 0, 0.0708], ["I", "4i", 0.4937, 0, 0.2724]], "relaxed_in": "r²SCAN+rVV10", "starting_structure": "a calculated one from the Alexandria database"}, "ground_state": {"method": "r²SCAN+rVV10", "program": "our DFT code", "energy_above_hull_meV_per_atom": 19, "magnetic_order": "none"}, "run_times": {"this_property": ["Our DFT code, r²SCAN+rVV10 single point with Bader charges (12 atoms, 96 k-points): 18 s on 16 vCPUs (Intel Xeon)."]}}